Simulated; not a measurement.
{"formula": "MnGe4Se5", "space_group": "I4", "property": "refractive index and optical absorption", "method": {"name": "r²SCAN by independent particles, moved to HSE06's gap, without excitons, local fields, phonons or spin–orbit coupling", "program": "dft", "known_error": "We have no test on magnets, and in our tests on 54 other crystals with direct gaps over 1.2 eV, it missed the refractive index measured below the gap by 3% on average."}, "notes": ["In a magnet one shift for all transitions is crude, and those within an ion's own shell, which colour many such crystals, are missing.", "The onsets share the error of HSE06's gap. In our tests on eight chalcogenides of divalent manganese, HSE06 missed the measured gap by 0.3 eV on average, and was about 1 eV too narrow in the one oxide.", "The remaining notes are on the crystal's structure and ground state.", "r²SCAN can choose the wrong magnetic order, or give one to a crystal that really has none."], "caution": "Some of these results are doubtful; see the notes after them.", "structure": {"cell": {"a": 8.882, "c": 5.713}, "sites": [["Mn", "2a", 0, 0, 0], ["Ge", "8c", 0.1099, 0.2924, 0.4809], ["Se", "2a", 0, 0, 0.5217], ["Se", "8c", 0.1002, 0.2871, 0.0315]], "relaxed_in": "r²SCAN", "starting_structure": "a calculated one from the Alexandria database"}, "values": {"refractive_index_at_long_wavelengths": 4.57, "electronic_permittivity": 20.9, "refractive_index_at_589_nm": 5.31, "refractive_index_at_589_nm_by_polarisation": {"across c": 5.58, "along c": 4.96}, "birefringence_at_long_wavelengths": 0.7, "birefringence_at_589_nm": 0.651, "abbe_number": null, "onset_of_direct_absorption_at_1_per_μm_eV": 1.2, "onset_above_band_gap_eV": 0.13, "onset_of_direct_absorption_at_10_per_μm_eV": 1.52, "direct_absorption_at_589_nm_per_μm": 70, "efficiency_of_an_ideal_solar_cell_0.5_μm_thick_by_direct_absorption_percent": 28.7}, "ground_state": {"method": "r²SCAN", "program": "dft", "energy_above_hull_meV_per_atom": 87, "magnetic_order": "antiferromagnetic"}, "notes_on_the_results": {"notes": ["Every transition is moved up by 0.23 eV, which makes the least direct gap 1.17 eV, as in HSE06. The band gap in HSE06 is 1.08 eV, and without phonons nothing is absorbed between the two.", "The transition across r²SCAN's least direct gap is weak: its Kane energy 2|p|²/m is 0.60 eV, as a mean over polarisations (0.52 across c and 0.78 along c). The first transition at that point whose mean Kane energy is 1 eV or more lies 0.48 eV higher.", "The polarisations' onsets lie close together: their spread, from where one reaches 1 per μm to where all do, is 0.02 eV.", "Up to 8 eV, the mean ε₂, smoothed by 0.1 eV, has a peak of 34 at 2.1 eV.", "Light of 589 nm lies above the direct gap, so the index there is the real part of a complex one, which we haven't tested and which can change fast with the wavelength. The mean index doesn't rise from 656 nm to 486, where it is 6.36 and 4.40, so it has no Abbe number.", "Sunlight (AM1.5G) offers 44.7 mA/cm² above the band gap of 1.08 eV, of which a film 500 nm thick on a mirror, with no reflection at its front, absorbs 39.9 by direct transitions. With only the radiative loss of a perfect absorber with that gap, a film's efficiency would be 28.7%.", "The order of its spins splits polarisations that the given structure makes alike, so the spread of the onsets is unsure, and the birefringence may owe something to that order.", "The remaining notes are on the crystal's structure and ground state.", "Without a U, the gap in r²SCAN of a compound with moments on an open d shell can be several times too narrow."]}, "run_times": {"this_property": ["HSE06 single point with band energies (20 atoms, 18 k-points, bands at 10 k-points, spin-polarised): 2.4 min on 16 vCPUs (AMD EPYC).", "PBEsol+U single point (20 atoms, 8 k-points, spin-polarised): 16 s on 4 vCPUs (AMD EPYC).", "HSE06 single point (20 atoms, 18 k-points, spin-polarised): 51 s on 16 vCPUs (AMD EPYC).", "r²SCAN single point with independent-particle optics (20 atoms, 128 k-points, 32-point k-mesh for the optics, 245 bands, k·p interpolation between the k-points, spin-polarised): 2.8 min on 16 vCPUs (AMD EPYC).", "r²SCAN single point with independent-particle optics (20 atoms, 128 k-points, 1 k-point for the optics, 39 empty bands, spin-polarised): 2.5 min on 16 vCPUs (AMD EPYC).", "Together these used 2.3 vCPU-hours."]}}